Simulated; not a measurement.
{"formula": "HfMn4B2", "space_group": "Cmmm", "property": "altermagnetism and spin splitting", "method": {"name": "r²SCAN", "program": "dft", "known_error": "Its classing of a given order agreed with a second analysis for all 137 antiferromagnets in our tests, so it is as sure as the calculated order and structure."}, "notes": ["The values leave out spin–orbit coupling.", "The remaining notes are on the crystal's structure and ground state.", "r²SCAN can give a metal moments that are too large, or that the real one lacks, and can choose the wrong order."], "values": {"is_altermagnet": false, "largest_spin_moment_within_a_sphere_μB": 2.86}, "structure": {"cell": {"a": 3.371, "b": 13.238, "c": 3.582}, "sites": [["Hf", "2a", 0, 0, 0], ["Mn", "4i", 0, 0.3265, 0], ["Mn", "4j", 0, 0.1758, 0.5], ["B", "4j", 0, 0.4328, 0.5]], "relaxed_in": "r²SCAN", "starting_structure": "a calculated one from the Alexandria database"}, "ground_state": {"method": "r²SCAN", "program": "dft", "energy_above_hull_meV_per_atom": 108, "magnetic_order": "antiferromagnetic"}, "notes_on_the_results": {"notes": ["In the calculated order, spins are opposed in all of the Mn1–Mn2 pairs at 2.46 Å and in none of the Mn2–Mn2 pairs at 2.59 Å. An element's sites are numbered as they come in the structure. The real crystal's pattern can be another.", "It isn't an altermagnet, since a translation takes one spin's atoms to the other's, which makes the two spins' bands the same at every k-point. None of the orders that were searched is one."]}}